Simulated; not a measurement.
{"formula": "SrYCuSe3", "space_group": "Cmcm", "property": "Seebeck coefficient against doping and temperature", "of": {"carriers": "electrons"}, "method": {"name": "Boltzmann equation at a constant relaxation time, on HSE06's bands with spin–orbit coupling, as our own script fitted them to its levels and r²SCAN's", "program": "The DFT code and BoltzTraP2 26.3.1", "known_error": "In our only tests with gaps over 1 eV in r²SCAN, on three oxides and TiCoSb, whose gaps reach 2.2 eV, it fell short of all 14 measured coefficients, typically by a third. Our checks add no k-points between the lines that a note describes, so a value can occasionally be off by several times what they show, above all where many bands cross near an edge, as in a supercell."}, "notes": ["Each mass is that of one parabolic band with as many electrons and the same conductivity or Seebeck coefficient.", "The values without an axis are for grains of all orientations side by side.", "While one sign of carrier conducts, the coefficient depends on how the relaxation time changes with energy, and not on its length. The second set of values has scattering in proportion to the density of states, which in doped crystals missed measurements by more, nearly always falling short, and sometimes had the wrong sign.", "The highest power factor is sought among the dopings of 10¹⁷ to 10²¹ per cm³ that give the coefficient the carriers' own sign, and leave the Fermi level within 0.5 eV of the gap.", "Doping only moves the Fermi level in the static crystal's bands, which is crude at 10²¹ per cm³. Phonon drag and polarons are left out, and whether the crystal can be so doped or so heated isn't calculated.", "The remaining notes are on the crystal's structure and ground state.", "r²SCAN puts Cu's and Ag's filled d levels too high, so such a compound's gap is typically 0.6 to 1.1 eV too narrow, and can close."], "caution": "Some of these results are doubtful; see the notes after them.", "values": {"net_doping_per_cm3": [1e+18, 1e+19, 1e+20, 1e+21], "seebeck_coefficient_microvolt_per_K": {"300 K": [-431, -238, -83, null], "600 K": [-522, -325, -146, null], "900 K": [-576, -379, -191, -61]}, "seebeck_coefficient_with_scattering_by_density_of_states_microvolt_per_K": {"300 K": [-388, -197, -55, null], "600 K": [-474, -278, -105, null], "900 K": [-524, -327, -142, -21]}, "seebeck_coefficient_by_axis_microvolt_per_K": {"a": {"300 K": [-431, -238, -83, null], "600 K": [-523, -326, -148, null], "900 K": [-580, -382, -196, -72]}, "b": {"300 K": [-434, -241, -84, null], "600 K": [-523, -327, -145, null], "900 K": [-573, -376, -186, -35]}, "c": {"300 K": [-428, -236, -79, null], "600 K": [-516, -320, -139, null], "900 K": [-568, -370, -183, -51]}}, "conductivity_over_relaxation_time_1e18_per_ohm_m_s": {"300 K": [0.051, 0.51, 4.9, null], "600 K": [0.05, 0.49, 4.8, null], "900 K": [0.048, 0.48, 4.7, 39]}, "conductivity_over_relaxation_time_by_axis_1e18_per_ohm_m_s": {"a": {"300 K": [0.087, 0.87, 8.5, null], "600 K": [0.085, 0.85, 8.3, null], "900 K": [0.083, 0.83, 8.2, 75]}, "b": {"300 K": [0.035, 0.35, 3.6, null], "600 K": [0.035, 0.35, 3.5, null], "900 K": [0.034, 0.34, 3.3, 22]}, "c": {"300 K": [0.03, 0.3, 2.8, null], "600 K": [0.028, 0.28, 2.7, null], "900 K": [0.027, 0.26, 2.5, 18]}}, "undoped_seebeck_coefficient_microvolt_per_K": {"900 K": -272}, "undoped_seebeck_coefficient_with_scattering_by_density_of_states_microvolt_per_K": {"900 K": -625}, "undoped_seebeck_coefficient_by_axis_microvolt_per_K": {"a": {"900 K": -488}, "b": {"900 K": -370}, "c": {"900 K": 215}}, "undoped_conductivity_over_relaxation_time_1e18_per_ohm_m_s": {"900 K": 5.6e-05}, "undoped_conductivity_over_relaxation_time_by_axis_1e18_per_ohm_m_s": {"a": {"900 K": 8.5e-05}, "b": {"900 K": 3.7e-05}, "c": {"900 K": 4.5e-05}}, "undoped_carriers_of_each_sign_per_cm3": {"900 K": 720000000000000.0}, "fermi_level_above_the_conduction_band_bottom_eV": {"300 K": [-0.06, 0.0, 0.12, null], "600 K": [-0.18, -0.06, 0.1, null], "900 K": [-0.32, -0.14, 0.07, 0.49]}, "conductivity_mass_in_electron_masses": {"300 K": [0.56, 0.56, 0.57, null], "600 K": [0.57, 0.57, 0.58, null], "900 K": [0.59, 0.59, 0.6, 0.73]}, "seebeck_mass_in_electron_masses": {"300 K": [0.62, 0.62, 0.62, null], "600 K": [0.62, 0.62, 0.63, null], "900 K": [0.63, 0.63, 0.64, 0.7]}, "highest_power_factor_over_relaxation_time_1e10_W_per_m_K2_s": {"300 K": 3.7, "600 K": 10, "900 K": 19}, "doping_at_that_power_factor_per_cm3": {"300 K": 4e+19, "600 K": 1e+20, "900 K": 2e+20}, "seebeck_coefficient_at_that_power_factor_microvolt_per_K": {"300 K": -131, "600 K": -130, "900 K": -133}, "gap_of_these_bands_eV": 1.82}, "structure": {"cell": {"a": 4.088, "b": 13.546, "c": 10.622}, "sites": [["Sr", "4c", 0, 0.2487, 0.25], ["Y", "4a", 0, 0, 0], ["Cu", "4c", 0, 0.5284, 0.25], ["Se", "4c", 0, 0.9222, 0.25], ["Se", "8f", 0, 0.3616, 0.5677]], "relaxed_in": "r²SCAN", "starting_structure": "a calculated one, made by putting other elements into a structure from the Materials Project or the Crystallography Open Database and relaxing it with the learned potential PET-OMat"}, "ground_state": {"method": "r²SCAN", "program": "dft", "energy_above_hull_meV_per_atom": 0, "magnetic_order": "none"}, "notes_on_the_results": {"notes": ["The bands are r²SCAN's, corrected by a fit to HSE06's own levels at 36 k-points. Near the edges the fit misses a point that is left out of it by about 5 meV, on average.", "The bands have a gap of 1.82 eV, against a gap of 1.31 eV in r²SCAN with spin–orbit coupling.", "Within 0.3 eV of their bottom, the conduction bands have minima at the zone-boundary point k = (0, 1, 0) (one valley). Here k is in the reciprocal axes of the conventional cell. Valleys with a barrier of under 15 meV between them count as one. Where two bands cross, the interpolation can make the crossing look like a valley.", "The sums count the calculated bands' states within 1.2 eV of the band edges, with BoltzTraP2's limit on the Fermi function's argument (fd._FD_XMAX) set to 60. For the second set, our script finds the mean squared velocity at each energy in bins of 0.005 meV, on up to eight randomly shifted k-meshes.", "BoltzTraP2 interpolated the bands from 335 k-points that symmetry leaves distinct, and misses further points near the edges by about 1 meV. The crystal's lattice planes lie up to 10.6 Å apart, so each k-point near a band edge was put on a line of 12 across the zone, at right angles to those planes. As a check, the sums were repeated with lines of half as many, and with a Fourier series that is smoother from one line to the next, each time with other random shifts. That changes the given tables of Seebeck coefficients and conductivities by 5% or less, with a coefficient's size taken as at least 86 μV/K and at most 500.", "The undoped values hang on the gap, and the coefficient above all on the assumption that electrons and holes have the same relaxation time. At 900 K they hold only for a perfect crystal, since a real one's defects can outnumber so few carriers. At 300 and 600 K so few carriers cross the gap that they aren't given.", "A null Seebeck coefficient at one doping is where the Fermi level would lie over 0.5 eV beyond the gap, which wasn't calculated."]}, "run_times": {"this_property": ["r²SCAN+SOC single point with band energies, 5 runs (12 atoms, 48 k-points): from 15 s (bands at 4 k-points) to 51 s (bands at 78 k-points) on 16 vCPUs (AMD EPYC), summing to 2.6 min.", "Gaussian-process model of a hybrid's correction to the bands, 3 runs: 1 s each on 4 vCPUs (Intel Xeon), summing to 3 s.", "HSE06+SOC single point with band energies, 3 runs (12 atoms, 12 k-points, light settings): from 1.9 min to 1.9 min (both of those: bands at 9 k-points) on 16 vCPUs (AMD EPYC), summing to 5.7 min.", "r²SCAN+SOC single point with band energies, 3 runs (12 atoms, 48 k-points): from 74 s (bands at 65 k-points) to 81 s (bands at 66 k-points) on 16 vCPUs (Intel Xeon), summing to 3.9 min.", "BoltzTraP2, band interpolation and Boltzmann transport, 3 runs (12 atoms, 9 bands): from 12 s (335 irreducible k-points) to 13 s (228 irreducible k-points) on 4 vCPUs (AMD EPYC), summing to 37 s.", "BoltzTraP2, band interpolation and search for valleys (12 atoms, 9 bands, 145 irreducible k-points): 4 s on 4 vCPUs (AMD EPYC).", "Together these used 3.3 vCPU-hours."]}}